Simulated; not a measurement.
{"series": "Adatoms on Cu(100) with Ge in a quarter of its top layer", "what_changes": "the adatom", "about": "These values are gathered from the members' own records, and the series may have further members that aren't given here. A pair of members is compared in the methods that have both. The methods disagree on it if two put it in opposite orders, each by more than any stated margin, and it's otherwise too close to tell if one is within that margin. Signs are counted likewise. A percentage is null where the mean size is within the margin. Agreement between methods doesn't show that they're right.", "quantities": [{"quantity": "barrier for hopping, in the easiest direction, in eV", "methods_and_checks": ["Plane-wave PAW in the DFT code. Sites and paths were searched on a learned potential that was corrected to each member's first method, and were converged in every semilocal one, while any hybrid's values are single points. A barrier for hopping is the highest saddle on the lowest route that was found from the adatom's lowest site to a copy of it, less that site's energy. On flat faces, mostly of metals, r²SCAN+rVV10's barriers have a median error of 26% against 87 measurements, which misses our mark of 20%. No strained, capped, alloyed or partly covered metal was among them."], "members": [{"member": "Co", "note": "Its own record lists a doubt, and the adatom is only metastable on the surface. A rearranged structure has an adsorption energy of -3.83 eV in r²SCAN+rVV10.", "r²SCAN+rVV10": 0.696, "PBEsol": 0.946, "RPBE": 0.705}, {"member": "Cu", "r²SCAN+rVV10": 0.636, "PBEsol": 0.626, "RPBE": 0.521}, {"member": "Mo", "note": "Its own record lists a doubt, and the adatom is only metastable on the surface. A rearranged structure has an adsorption energy of -4.06 eV in r²SCAN+rVV10.", "r²SCAN+rVV10": 0.478, "PBEsol": 0.63, "RPBE": 0.547}, {"member": "Ru", "note": "Its own record lists a doubt, and the adatom is only metastable on the surface. A rearranged structure has an adsorption energy of -5.38 eV in r²SCAN+rVV10.", "r²SCAN+rVV10": 0.972, "PBEsol": 0.987}], "agreement": {"margin": 0.02, "all methods": {"on_each_member's_sign": {"agree": 4, "disagree": 0}, "on_each_pair's_order": {"agree": 5, "disagree": 1}}, "PBEsol against r²SCAN+rVV10": {"on_each_member's_sign": {"agree": 4, "disagree": 0}, "on_each_pair's_order": {"agree": 5, "disagree": 0, "too_close_to_tell": 1}, "mean_difference": 0.102, "mean_absolute_difference_as_percent_of_the_mean_size": 15.3, "mean_absolute_difference_in_changes_between_members_as_percent_of_their_mean_size": 59.5}, "RPBE against r²SCAN+rVV10": {"on_each_member's_sign": {"agree": 3, "disagree": 0}, "on_each_pair's_order": {"agree": 2, "disagree": 1}, "mean_difference": -0.0123, "mean_absolute_difference_as_percent_of_the_mean_size": 10.7, "mean_absolute_difference_in_changes_between_members_as_percent_of_their_mean_size": 84.4}}}, {"quantity": "barrier for exchange with a surface atom, in eV", "methods_and_checks": ["Plane-wave PAW in the DFT code. Sites and paths were searched on a learned potential that was corrected to each member's first method, and were converged in every semilocal one, while any hybrid's values are single points. In an exchange the adatom takes a surface atom's place, and that atom becomes the adatom. On flat faces, mostly of metals, r²SCAN+rVV10's barriers have a median error of 26% against 87 measurements, which misses our mark of 20%. No strained, capped, alloyed or partly covered metal was among them."], "members": [{"member": "Co", "note": "Its own record lists a doubt, and the adatom is only metastable on the surface. A rearranged structure has an adsorption energy of -3.83 eV in r²SCAN+rVV10.", "r²SCAN+rVV10": 0.363, "PBEsol": 0.206, "RPBE": 0.182}, {"member": "Cu", "r²SCAN+rVV10": 0.341, "PBEsol": 0.36, "RPBE": 0.264}, {"member": "Mo", "note": "Its own record lists a doubt, and the adatom is only metastable on the surface. A rearranged structure has an adsorption energy of -4.06 eV in r²SCAN+rVV10.", "r²SCAN+rVV10": 0.447, "PBEsol": 0.274, "RPBE": 0.264}, {"member": "Ru", "note": "Its own record lists a doubt, and the adatom is only metastable on the surface. A rearranged structure has an adsorption energy of -5.38 eV in r²SCAN+rVV10.", "r²SCAN+rVV10": 0.269, "PBEsol": 0.19, "RPBE": 0.143}], "agreement": {"margin": 0.02, "all methods": {"on_each_member's_sign": {"agree": 4, "disagree": 0}, "on_each_pair's_order": {"agree": 3, "disagree": 2, "too_close_to_tell": 1}}, "PBEsol against r²SCAN+rVV10": {"on_each_member's_sign": {"agree": 4, "disagree": 0}, "on_each_pair's_order": {"agree": 3, "disagree": 2, "too_close_to_tell": 1}, "mean_difference": -0.0975, "mean_absolute_difference_as_percent_of_the_mean_size": 30.1, "mean_absolute_difference_in_changes_between_members_as_percent_of_their_mean_size": 117.6}, "RPBE against r²SCAN+rVV10": {"on_each_member's_sign": {"agree": 4, "disagree": 0}, "on_each_pair's_order": {"agree": 4, "disagree": 1, "too_close_to_tell": 1}, "mean_difference": -0.142, "mean_absolute_difference_as_percent_of_the_mean_size": 39.9, "mean_absolute_difference_in_changes_between_members_as_percent_of_their_mean_size": 67.1}}}, {"quantity": "adsorption energy, in eV", "methods_and_checks": ["Plane-wave PAW in the DFT code. Sites and paths were searched on a learned potential that was corrected to each member's first method, and were converged in every semilocal one, while any hybrid's values are single points. An adsorption energy is from the clean slab and the free atom, and is negative where the atom binds. Against 26 measured adsorption energies of metal atoms, nearly all on metals, r²SCAN+rVV10's median error is 26% (0.53 eV; always guessing the measured median gives 15%), and it binds too strongly in 21. That misses our mark of 10%."], "members": [{"member": "Co", "note": "Its own record lists a doubt, and the adatom is only metastable on the surface. A rearranged structure has an adsorption energy of -3.83 eV in r²SCAN+rVV10.", "r²SCAN+rVV10": -3.243, "PBEsol": -3.672, "RPBE": -2.563}, {"member": "Cu", "r²SCAN+rVV10": -3.185, "PBEsol": -3.166, "RPBE": -2.324}, {"member": "Mo", "note": "Its own record lists a doubt, and the adatom is only metastable on the surface. A rearranged structure has an adsorption energy of -4.06 eV in r²SCAN+rVV10.", "r²SCAN+rVV10": -2.522, "PBEsol": -3.066, "RPBE": -2.133}, {"member": "Ru", "note": "Its own record lists a doubt, and the adatom is only metastable on the surface. A rearranged structure has an adsorption energy of -5.38 eV in r²SCAN+rVV10.", "r²SCAN+rVV10": -3.91, "PBEsol": -4.693, "RPBE": -3.369}, {"member": "W", "note": "Its own record lists a doubt, and the adatom is only metastable on the surface. A rearranged structure has an adsorption energy of -5.88 eV in r²SCAN+rVV10.", "r²SCAN+rVV10": -3.336, "PBEsol": -4.03, "RPBE": -2.915}], "agreement": {"margin": 0.02, "all methods": {"on_each_member's_sign": {"agree": 5, "disagree": 0}, "on_each_pair's_order": {"agree": 10, "disagree": 0}}, "PBEsol against r²SCAN+rVV10": {"on_each_member's_sign": {"agree": 5, "disagree": 0}, "on_each_pair's_order": {"agree": 10, "disagree": 0}, "mean_difference": -0.486, "mean_absolute_difference_as_percent_of_the_mean_size": 15.2, "mean_absolute_difference_in_changes_between_members_as_percent_of_their_mean_size": 63.9}, "RPBE against r²SCAN+rVV10": {"on_each_member's_sign": {"agree": 5, "disagree": 0}, "on_each_pair's_order": {"agree": 10, "disagree": 0}, "mean_difference": 0.578, "mean_absolute_difference_as_percent_of_the_mean_size": 17.9, "mean_absolute_difference_in_changes_between_members_as_percent_of_their_mean_size": 41.1}}}]}